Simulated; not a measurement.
{"formula": "YHf2B6", "space_group": "P6/mmm", "property": "optical response and colour of a metal", "method": {"name": "r²SCAN", "program": "dft", "known_error": "In our tests on 21 metals, its reflectance near 633 nm missed the measured one by 4 percentage points in the median, but by 19 to 28 in copper, TiN and AuAl₂, and in an earlier test by 38 in VN."}, "notes": ["The spectrum is that of independent particles, without local fields or spin–orbit coupling. The free electrons' damping isn't calculated, but taken as 0.1 eV. The transitions between bands are smeared by 0.1 eV, and their lifetimes, which would smooth peaks and dips, are left out.", "A reflectance is a flat surface's at normal incidence, and the colour is that of its mirror reflection in daylight. They and ε are means over polarisations. The film is free-standing and has that mean ε, and the sunlight is AM1.5G. The sphere is far smaller than the wavelength, and a value for a range is a mean over photon energy.", "The lowest plasmon is taken as the first energy at which ε₁ rises through zero with an ε₂ under 2, or under 5 if that zero is sharp. The strongest peak of energy loss can lie far higher. Over 8 eV ε₁ often grazes zero, so the plasmon can be many eV wide, and another zero could have counted. Its energy hasn't been tested against measurement."], "values": {"unscreened_plasma_energy_of_free_electrons_eV": 5.31, "least_unscreened_plasma_energy_over_polarisations_eV": 5.12, "polarisation_of_plasmon_and_onset": "none, as they are those of the mean ε", "lowest_plasmon_eV": 20.5, "interband_onset_eV": null, "reflectance_percent": {"450 nm": 47, "550 nm": 44, "633 nm": 42, "650 nm": 41}, "permittivity_at_633_nm": {"ε1": 9.2, "ε2": 14}, "interband_ε2": {"0.5 eV": 5.2, "0.75 eV": 8.1, "1 eV": 5.5, "1.25 eV": 6.9, "1.5 eV": 9.6, "2 eV": 13, "3 eV": 14, "5 eV": 7.7}, "colour_CIELAB": {"L*": 72, "a*": -1, "b*": -3, "C*": 3}, "sunlight_absorbed_by_an_opaque_piece_percent": 51, "daylight_through_a_10_nm_film_percent": 28, "width_of_hyperbolic_range_eV": 0.0, "absorption_of_a_small_sphere_in_water_um2_per_um3": {"400 to 700 nm": 12, "700 to 1350 nm": 9.5}, "mean_interband_ε2_from_800_to_2500_nm": 7.0}, "structure": {"cell": {"a": 5.527, "c": 3.595}, "sites": [["Y", "1a", 0, 0, 0], ["Hf", "2c", "1/3", "2/3", 0], ["B", "6k", 0.3384, 0, 0.5]], "relaxed_in": "r²SCAN", "starting_structure": "a calculated one from the Alexandria database"}, "ground_state": {"method": "r²SCAN", "program": "dft", "energy_above_hull_meV_per_atom": 33, "magnetic_order": "none"}, "notes_on_the_results": {"notes": ["The free electrons' plasma energy is 5.31 eV (5.4 across c and 5.1 along c). The mean ε₁ first rises through zero at 1.22 eV, but with an ε₂ of 8.2 that is too damped to count as a plasmon. The lowest zero that is sharp, or has little loss, is the plasmon at 20.50 eV.", "Up to 8 eV, the mean ε₂ of the transitions between bands has local peaks of 17 at 2.6 eV and 8.9 at 5.4 eV. It is already over 1 at 0.3 eV, the lowest energy that is looked at, so no onset is given. A clear window, in which it stays under 1 just above the plasmon, is looked for only where the plasmon lies under 5 eV.", "Between 0.5 and 5 eV, a small sphere of it in water absorbs with its most prominent peak at 1.16 eV, where its cross-section for each volume is 15 μm² per μm³ and ε is −3.3 + 7.7i for the polarisation that absorbs most. By 5 eV that cross-section has risen further, to 43. The sphere's plasmon needs ε₁ near −3.5 and a small ε₂.", "From 4.10 eV to 4.84 eV, ε₁ is negative for one polarisation and positive for another, and that is the widest of several such stretches. But to count as hyperbolic it has to be larger in size than ε₂ in both, and no such range is 0.05 eV wide. Within that stretch it comes nearest at 4.63 eV, where ε is 1.8 + 7.7i across c and −1.8 + 8.0i along c."]}, "run_times": {"this_property": ["r²SCAN single point with independent-particle optics (9 atoms, 768 k-points, 89 bands, k·p interpolation between the k-points): 54 s on 4 vCPUs (AMD EPYC)."]}}